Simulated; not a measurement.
{"formula": "Ba6PtSb2N", "space_group": "P2_1/c", "property": "relaxed structure and formation energy", "method": {"name": "r²SCAN+rVV10", "program": "our DFT code"}, "notes": ["The values with spin–orbit coupling rest on a further run, with no atom moved and the spins started along c. All the others leave it out. In our tests on six compounds, our DFT code and VASP differed by 0.01 eV per atom on average in the coupling's effect on the formation energy.", "The hull is built from a list of measured and predicted phases of these elements, in the same method. Most of those were relaxed by a learned potential and then loosely by DFT, which in a few left the potential's cell as it was.", "In our tests the cohesive energies of 22 transition metals missed by 0.4 eV per atom on average, and a compound carries its elements' errors in proportion.", "A label such as Ba1 counts that element's sites, in the structure's order.", "The formation energy is relative to bcc Ba, fcc Pt, rhombohedral Sb and N₂ molecules.", "Our list of phases has no other structure of this formula, so none was compared."], "caution": "Some of these results are doubtful; see the notes after them.", "structure": {"cell": {"a": 7.748, "b": 8.415, "c": 13.7, "beta": 124.52}, "sites": [["Ba", "4e", 0.1639, 0.1842, 0.4561], ["Ba", "4e", 0.2803, 0.7128, 0.4572], ["Ba", "4e", 0.3495, 0.0246, 0.265], ["Pt", "2a", 0, 0, 0], ["Sb", "4e", 0.2207, 0.0732, 0.7508], ["N", "2d", 0.5, 0, 0.5]], "relaxed_in": "r²SCAN+rVV10", "before_relaxation": {"source": "a calculated one from the Alexandria database", "space_group": "P2_1/c", "cell": {"a": 7.875, "b": 8.573, "c": 13.877, "beta": 124.5}, "sites": [["Ba", "4e", 0.158, 0.1808, 0.4519], ["Ba", "4e", 0.2784, 0.7099, 0.4542], ["Ba", "4e", 0.3579, 0.0282, 0.2655], ["Pt", "2a", 0, 0, 0], ["Sb", "4e", 0.2201, 0.0781, 0.7512], ["N", "2d", 0.5, 0, 0.5]]}}, "values": {"formation_energy_eV_per_atom": -0.993, "energy_above_hull_meV_per_atom": 91, "cohesive_energy_eV_per_atom": 3.98, "band_gap_eV": 0.0, "states_at_fermi_level_per_eV_per_atom": 0.29, "unenhanced_sommerfeld_coefficient_mJ_per_K2_per_mol_of_atoms": 0.68, "density_g_per_cm3": 5.76, "volume_Å3_per_atom": 36.8, "magnetic_order": "ferromagnetic", "kind_of_order_is_decided_in_this_method": false, "net_moment_μB_per_formula_unit": 0.94, "formation_energy_with_spin_orbit_eV_per_atom": -0.979, "band_gap_with_spin_orbit_eV": 0.0, "states_at_fermi_level_with_spin_orbit_per_eV_per_atom": 0.28, "dimensions_of_bonding": 3, "is_polar": false, "nearest_neighbours_Å": {"Ba–N": 2.74, "Ba–Pt": 3.07, "Ba–Sb": 3.47}, "neighbours": {"Ba1": "1 N at 2.79 Å, 1 Pt at 3.15 Å, 3 Sb (1 at 3.47, 1 at 3.70 and 1 at 3.92 Å) and 3 Ba (1 at 3.86, 1 at 3.87 and 1 at 3.95 Å)", "Ba2": "1 N at 2.82 Å, 1 Pt at 3.12 Å (N–Ba–Pt 149°), 3 Sb (1 at 3.54, 1 at 3.73 and 1 at 3.85 Å) and 4 Ba at 3.86 to 4.07 Å", "Ba3": "1 N at 2.74 Å, 1 Pt at 3.07 Å (N–Ba–Pt 153°) and 2 Sb at 3.50 and 3.55 Å", "Pt": "6 Ba (2 at 3.07, 2 at 3.12 and 2 at 3.15 Å) [octahedron]", "Sb": "8 Ba at 3.47 to 3.92 Å [1 more Ba at 4.38 Å]", "N": "6 Ba (2 at 2.74, 2 at 2.79 and 2 at 2.82 Å) [NBa₆ octahedron]"}, "lowest_mixture_of_other_formulas": [{"formula": "Ba3SbN", "space_group": "P6_3/mmc", "share_of_atoms": 0.5, "formation_energy_eV_per_atom": -1.132, "structure_is_from": "the Materials Project"}, {"formula": "Ba5PtSb2", "space_group": "Pnma", "share_of_atoms": 0.4, "formation_energy_eV_per_atom": -1.083, "structure_is_by_analogy": true}, {"formula": "BaPt", "space_group": "P6_3/mmc", "share_of_atoms": 0.1, "formation_energy_eV_per_atom": -0.852, "structure_is_from": "the Materials Project"}], "energy_above_that_mixture_meV_per_atom": 91}, "notes_on_the_results": {"notes": ["DFT reaches this structure both by itself and after a learned potential has taken the relaxation's first steps. No distortion of lower symmetry was looked for, except any that an order of spins or orbitals brings, so the crystal may be unstable against one.", "The states at the Fermi level are averaged over about 0.1 eV. Its bands overlap so little that this average may be what gives it most of them, so they and the Sommerfeld coefficient are only rough.", "The magnetic order is undecided, since the lowest states are too close to rank with confidence. DFT often gives a metal weak moments that the real one lacks, so this one's may not be real.", "It has no gap, as the valence and conduction bands overlap, by at least 0.19 eV.", "With spin–orbit coupling it has no gap, as the valence and conduction bands, of both spins together, overlap by at least 0.15 eV. Without it there is none, as they overlap by at least 0.19 eV. The two overlaps come from different k-points, so a change in them needn't all be the coupling's."], "on_the_method": {"known_error": "On compounds with a large volume per atom in our tests, it missed measured formation enthalpies by 0.06 eV per atom and volumes by 1.7% on average. Its competing phases and elements may have used any of our builds. Put on one zero, their energies agreed within 0.13 meV per atom in nine of ten, but about one magnetic run in fifty ended in another state."}}, "run_times": {"relaxation_and_ground_state": ["The learned potential PET-MAD, first guess at the structure, which DFT may not use (20 atoms): 9 s on 4 vCPUs (AMD EPYC).", "Our DFT code, r²SCAN+rVV10 single point, 12 runs (20 atoms): from 11 s (12 k-points, spin-polarised) to 84 s (72 k-points, spin-polarised, light settings) on 16 vCPUs (Intel Xeon), summing to 8.2 min.", "Our DFT code, r²SCAN+rVV10 relaxation, 6 runs (20 atoms): from 30 s (24 k-points, spin-polarised, 5 steps) to 1.9 min (60 k-points, spin-polarised, 7 steps) on 16 vCPUs (Intel Xeon), summing to 7.7 min.", "Our DFT code, r²SCAN+rVV10 single point with band energies, 3 runs (20 atoms, 126 k-points, spin-polarised): from 80 s (bands at 10 k-points) to 3.1 min (bands at 92 k-points) on 16 vCPUs (Intel Xeon), summing to 6.0 min.", "Our DFT code, r²SCAN+rVV10 single point with density of states (20 atoms, 36 k-points, 288-point k-mesh for the density of states, spin-polarised): 73 s on 16 vCPUs (Intel Xeon).", "Our DFT code, r²SCAN+rVV10+SOC single point with density of states (20 atoms, 36 k-points, 288-point k-mesh for the density of states): 5.5 min on 16 vCPUs (Intel Xeon).", "Our DFT code, r²SCAN+rVV10+SOC single point with band energies (20 atoms, 36 k-points, bands at 18 k-points): 2.0 min on 16 vCPUs (Intel Xeon).", "Together these used 8.2 vCPU-hours."]}}